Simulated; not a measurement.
{"formula": "TiSnO3", "space_group": "I4/m", "property": "orbital make-up of the electronic states", "method": {"name": "r²SCAN+rVV10, with Löwdin's projections of the states", "program": "our DFT code", "known_error": "In our tests on 61 crystals, our DFT code and VASP agreed within 0.05 eV on a centre and 1 point on a share nine times in ten, but another choice of orbitals often changes a share by 10 to 60% of itself, and typically moves a centre by 0.1 eV, or by 0.3 for an early metal's d and 0.7 for a metal's p."}, "notes": ["Our DFT code projects the states on free atoms' orbitals, made orthogonal by Löwdin's method, and our own script averages over energy, so counts and shares are approximate.", "A shell's centre is the mean energy of the middle 80% of its filled states, over all its element's atoms, and its marks are the means around their 10% and 90% points. Its count includes its share of the bonds, so a formally empty shell has one too.", "What a shell has below the lowest energy that is counted, as in the 2s bands of N, O and F, is left out, so its count can be short.", "Energies are from the valence-band top, and states are counted down to −12 eV, or −17 for Sn 5s. A shell may have gaps between its marks, so its centre is a mean and needn't be a level. Weight in a distant band can pull a mark far out, and the centre too.", "The shares of the highest filled and the lowest empty state are means over any states that are degenerate with them. Those within 0.3 eV can differ, since a flatter band nearby can outweigh that state.", "The rest of the states lies in shells that aren't named, such as most elements' outer s, or in no orbital, as between the atoms. Most metals' empty p shells aren't projected on, so their neighbours' counts and shares take in part of that weight.", "These states are calculated without spin–orbit coupling, which would split Sn 5p.", "The remaining notes are on the crystal's structure and ground state.", "The gap in r²SCAN+rVV10 is typically 20 to 30% too narrow, by our tests."], "structure": {"cell": {"a": 12.272, "c": 3.739}, "sites": [["Ti", "8h", 0.0366, 0.3563, 0], ["Sn", "8h", 0.3261, 0.3611, 0], ["O", "8h", 0.0541, 0.7581, 0], ["O", "8h", 0.1055, 0.5233, 0], ["O", "8h", 0.1697, 0.2898, 0]], "relaxed_in": "r²SCAN+rVV10", "starting_structure": "a guess, made by putting other elements into another crystal's structure, and relaxing or resizing it with learned potentials"}, "values": {"filled_shells": {"Ti 3d": {"electrons_per_atom": 2.0, "centre_eV": -4.54, "lower_mark_eV": -6.4, "upper_mark_eV": -2.3}, "Sn 5s": {"electrons_per_atom": 1.6, "centre_eV": -4.16, "lower_mark_eV": -7.3, "upper_mark_eV": -0.5}, "Sn 5p": {"electrons_per_atom": 1.1, "centre_eV": -3.45, "lower_mark_eV": -5.6, "upper_mark_eV": -0.6}, "O 2p": {"electrons_per_atom": 4.9, "centre_eV": -3.87, "lower_mark_eV": -6.2, "upper_mark_eV": -2.0}}, "shares_within_0.3_eV_of_the_valence_band_top_percent": {"Sn 5s": 42, "O 2p": 35, "Sn 5p": 15, "Ti 3d": 6, "the rest": 2}, "shares_within_0.3_eV_of_the_conduction_band_bottom_percent": {"Ti 3d": 83, "O 2p": 11, "Sn 5p": 5, "the rest": 1}, "shares_of_the_highest_filled_state_percent": {"Sn 5s": 40, "O 2p": 39, "Sn 5p": 18, "Ti 3d": 2, "the rest": 2}, "shares_of_the_lowest_empty_state_percent": {"Ti 3d": 86, "O 2p": 8, "Sn 5p": 5, "the rest": 1}}, "ground_state": {"method": "r²SCAN+rVV10", "program": "our DFT code", "energy_above_hull_meV_per_atom": 55, "magnetic_order": "none"}, "notes_on_the_results": {"notes": ["The remaining notes are on the crystal's structure and ground state.", "Another structure of this formula, one from the Materials Project in space group R-3, lies 28 meV per atom below the crystal."]}, "run_times": {"this_property": ["Our DFT code, r²SCAN+rVV10 single point with density of states (20 atoms, 7×7×7 k-mesh, 16×16×16 k-mesh for the density of states): 81 s on 16 vCPUs (AMD EPYC)."]}}